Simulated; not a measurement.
{"formula": "NaPb2IO6", "space_group": "P2_1/c", "property": "refractive index and optical absorption", "method": {"name": "r²SCAN with spin–orbit coupling, by independent particles, with the shift that would give HSE06's gap without the coupling, and without excitons, local fields or phonons", "program": "dft", "known_error": "In our tests it missed 15 measured gaps of compounds of Tl, Pb or Bi by 0.4 eV on average, mostly too low, and eight refractive indices were 4% too high."}, "notes": ["Each transition is smeared by 0.1 eV, which limits how well an onset is placed.", "In our tests on five halides of Tl or Pb, HSE06's gap with the coupling was 0.4 to 1.0 eV narrower than the measured one.", "The remaining notes are on the crystal's structure and ground state.", "The gap in r²SCAN is typically 20 to 30% too narrow, by our tests.", "With spin–orbit coupling a gap in r²SCAN is usually too narrow, so it needn't be nearer the real one than the gap without."], "structure": {"cell": {"a": 6.023, "b": 5.687, "c": 10.15, "beta": 125.73}, "sites": [["Na", "2a", 0, 0, 0], ["Pb", "4e", 0.2652, 0.0142, 0.7589], ["I", "2d", 0.5, 0, 0.5], ["O", "4e", 0.2077, 0.0363, 0.2796], ["O", "4e", 0.3233, 0.2057, 0.5577], ["O", "4e", 0.3306, 0.7373, 0.5204]], "relaxed_in": "r²SCAN", "starting_structure": "a calculated one from the Materials Project"}, "values": {"refractive_index_at_long_wavelengths": 2.14, "electronic_permittivity": 4.59, "refractive_index_at_589_nm": 2.21, "refractive_index_at_589_nm_by_polarisation": {"nearly perpendicular to the bc plane": 2.2, "at 3° from c": 2.21, "along b": 2.24}, "birefringence_at_long_wavelengths": 0.037, "birefringence_at_589_nm": 0.04, "abbe_number": 22, "onset_of_direct_absorption_at_1_per_μm_eV": 4.26, "onset_above_band_gap_eV": 0.07, "onset_of_direct_absorption_at_10_per_μm_eV": 4.49, "direct_absorption_at_589_nm_per_μm": 0, "efficiency_of_an_ideal_solar_cell_0.5_μm_thick_by_direct_absorption_percent": 0.0}, "ground_state": {"method": "r²SCAN", "program": "dft", "energy_above_hull_meV_per_atom": 0, "magnetic_order": "none"}, "notes_on_the_results": {"notes": ["Every transition is moved up by 0.90 eV, which without the coupling would make the least direct gap 4.43 eV, as in HSE06. The coupling narrows r²SCAN's least direct gap by 0.17 eV, to 3.36 eV, which the shift makes 4.26 eV. It narrows r²SCAN's band gap by 0.16 eV, and the same change turns the 4.35 eV in HSE06 into 4.19 eV.", "Some polarisation reaches 1 per μm at 4.26 eV, and at 4.36 eV all of them do, a spread of 0.10 eV. The first polarisation lies perpendicular to the ab plane and the last along a, 90° apart.", "Up to 11 eV, the mean ε₂, smoothed, has peaks of 4.9 at 4.8 eV, 6.1 at 6.1 eV and 5.1 at 8.2 eV.", "Without the coupling, by the same functional and shift, absorption would reach 1 per μm at 4.55 eV, which is 0.20 eV above its band gap of 4.35 eV; the index at 589 nm would be 2.17; the Abbe number would be 26.1; a film's efficiency would be 0.0%.", "HSE06's own gap with the coupling is 4.03 eV, where this spectrum takes 4.19."]}, "run_times": {"this_property": ["r²SCAN single point (20 atoms, 36 k-points): 12 s on 4 vCPUs (AMD EPYC).", "HSE06 single point with band energies (20 atoms, 24 k-points, bands at 6 k-points): 30 s on 16 vCPUs (AMD EPYC).", "r²SCAN+SOC single point with band energies (20 atoms, 36 k-points, with a search for the band edges over many further k-points): 11 s on 16 vCPUs (AMD EPYC).", "r²SCAN+SOC single point with independent-particle optics (20 atoms, 108 k-points, 864-point k-mesh for the optics, 122 empty bands): 73 min on 16 vCPUs (AMD EPYC).", "r²SCAN single point with independent-particle optics (20 atoms, 108 k-points, 864-point k-mesh for the optics, 61 empty bands): 2.6 min on 16 vCPUs (AMD EPYC).", "r²SCAN single point with independent-particle optics (20 atoms, 75 k-points, 61 empty bands): 7.1 min on 4 vCPUs (AMD EPYC).", "Together these used 21 vCPU-hours."]}}